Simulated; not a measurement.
{"formula": "NiIr3", "space_group": "P4/mmm", "property": "Mössbauer parameters", "of": {"nucleus": "193Ir"}, "method": {"name": "r²SCAN", "program": "dft", "known_error": "These runs use the DFT code's usual PAW data, as the ground state did."}, "notes": ["The hyperfine field rests on the calculated magnetic order, leaves out its orbital and dipolar parts, which can be as large, and isn't given as a value. It has hardly been tested at this nucleus, and may be several times off.", "Spin–orbit coupling is left out, which can move the gradients at and beside Ir. In our tests it moved some heavy elements' by next to nothing, and Bi's in Bi₂Se₃ by over half.", "The gradients are those of the magnetic state, whose order, uneven filling of the orbitals or slight distortion can give a site a gradient or an asymmetry that the structure's symmetry forbids."], "caution": "The crystal's structure or ground state is in some doubt; see the notes after the results.", "values": {"sites": {"Ir1": {"isomer_shift_mm_per_s": 0.16, "quadrupole_splitting_mm_per_s": -0.49, "Vzz_1e21_V_per_m2": -3.16, "asymmetry": 0, "Vzz_axis": "along c", "contact_hyperfine_field_T": null}, "Ir2": {"isomer_shift_mm_per_s": 0.26, "quadrupole_splitting_mm_per_s": 0.86, "Vzz_1e21_V_per_m2": 5.6, "asymmetry": 0, "Vzz_axis": "along c", "contact_hyperfine_field_T": null}}, "mean_isomer_shift_mm_per_s": 0.23}, "structure": {"cell": {"a": 2.705, "c": 7.282}, "sites": [["Ni", "1a", 0, 0, 0], ["Ir", "1b", 0, 0, 0.5], ["Ir", "2h", 0.5, 0.5, 0.2383]], "relaxed_in": "r²SCAN", "starting_structure": "a calculated one from the Alexandria database"}, "ground_state": {"method": "r²SCAN", "program": "dft", "energy_above_hull_meV_per_atom": 33, "magnetic_order": "ferromagnetic", "kind_of_order_is_decided_in_this_method": false}, "notes_on_the_results": {"notes": ["The parameters are for atoms at rest. Velocities are for the γ ray of 73 keV. The splitting has the sign of eQVzz, for the ground level's tabulated quadrupole moment Q of +751 mb (Stone, IAEA, INDC(NDS)-0833, 2021). A site's number counts its element's sites in the structure's order.", "At Ir1 the calculation gives a contact hyperfine field of −7.0 T, counted as positive along the crystal's net spin moment.", "At Ir2 the calculation gives a contact hyperfine field of −14.4 T, counted as positive along the crystal's net spin moment.", "By Löwdin's projections in the DFT code, Ir1's d orbitals hold 7.84 electrons, and dxy + dx²−y² − (dxz + dyz)/2 − dz² is −0.03, with z along the axis of Vzz; Ir2's d orbitals hold 7.92 electrons, and dxy + dx²−y² − (dxz + dyz)/2 − dz² is −0.04, with z along the axis of Vzz. These counts move charge from anions to cations, so they compare only between sites with like neighbours, and to about 0.03 electron. A positive imbalance makes Vzz more positive, but uneven p orbitals, which aren't counted, often outweigh it.", "The isomer shift is against Ir metal, from the density at the nucleus by a straight line that is fitted to the measured shifts of 7 sites. So few sites make the known error itself unsure, and five of them are complex ions, which we calculated in salts of our own choice.", "The remaining notes are on the crystal's structure and ground state.", "Another structure of this formula, one from the Materials Project in space group I4/mmm, lies 14 meV per atom below the crystal.", "The magnetic order is undecided, since the lowest states are too close to rank with confidence. DFT often gives a metal weak moments that the real one lacks, so this one's may not be real."]}, "run_times": {"this_property": ["r²SCAN single point with electric field gradients (4 atoms, 18,502 k-points, spin-polarised): 34 s on 16 vCPUs (AMD EPYC).", "r²SCAN single point with electric field gradients on a coarser k-mesh as a check (4 atoms, 7,056 k-points, spin-polarised): 4.9 min on 4 vCPUs (Intel Xeon).", "r²SCAN single point (4 atoms, 3,888 k-points, spin-polarised): 1.7 min on 4 vCPUs (AMD EPYC).", "Together these used 36 vCPU-minutes."]}}